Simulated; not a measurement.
{"formula": "Na2CeSb2S6", "space_group": "C2/m", "property": "point defect", "of": {"defect": "Sb on Ce's site"}, "method": {"name": "r²SCAN+rVV10 supercell at one k-point, searched from several starting structures in PBEsol, corrected for its size, and set against HSE06's band edges", "program": "VASP 6.6.1, with our DFT code for the band edges and the permittivity, and pydefect 0.10.1 for the correction"}, "notes": ["Charges from +1 to −1 were calculated, in a supercell of 55 atoms whose images lie 11.4 Å apart. There, at one mean-value k-point, away from Γ, VASP relaxed eleven defect structures with PBEsol, and then, with r²SCAN+rVV10, the best at each charge that the defect held. A relaxation stops, often at its first step in the second functional, once it is predicted to gain under 4 meV more in the first or 8 meV in the second, and that gain is counted. One that runs out of steps may have up to 50 meV left. The size correction (after Kumagai and Oba) uses a static permittivity of 8 to 81 by axis.", "Only the nearest neighbours are listed, so longer bonds may be left out.", "The remaining notes are on the crystal's structure and ground state.", "r²SCAN leaves the 4f electron of trivalent Ce at the Fermi level, which can make an insulator a metal. A partly filled 4f shell has several states in r²SCAN, and a calculation can end in one that is up to 0.1 eV per atom above the lowest.", "Without spin–orbit coupling, a narrow gap in r²SCAN+rVV10 of a compound of Sb, Te, Hg or Tl can be too wide as well as too narrow."], "caution": "Some of these results are doubtful; see the notes after them.", "structure": {"cell": {"a": 6.912, "b": 11.99, "c": 6.978, "beta": 109.97}, "sites": [["Na", "4g", 0, 0.1684, 0], ["Ce", "2c", 0, 0, 0.5], ["Sb", "4h", 0, 0.3308, 0.5], ["S", "4i", 0.2452, 0, 0.2719], ["S", "8j", 0.2408, 0.17, 0.7259]], "relaxed_in": "r²SCAN+rVV10", "starting_structure": "a calculated one from the Alexandria database"}, "values": {"host_band_gap_eV": 1.47, "stable_charges": [1], "further_charges_may_be_stable": true, "transition_levels": [], "formation_energy_with_fermi_level_at_valence_band_top_eV": {"+1": -0.11}, "formation_energy_with_fermi_level_in_mid_gap_eV": null, "growth_for_these_energies": {"favours_the_defect": "most", "chemical_potentials_from_elements_at_0_K_eV": {"Sb": -0.72, "Ce": -6.11}, "in_equilibrium_with": ["the phases into which the crystal would decompose, in its place", "solid CeS₂ from the Materials Project", "solid CeS₃ (structure by analogy)", "solid Sb₂S₃ from the Materials Project"]}, "opposite_growth": {"chemical_potentials_from_elements_at_0_K_eV": {"Sb": -0.89, "Ce": -6.09}, "in_equilibrium_with": ["the phases into which the crystal would decompose, in its place", "solid CeS₂ from the Materials Project", "solid NaSbS₂ from the Materials Project", "solid Ce₃S₅ (structure by analogy)", "solid Na₂CeS₃ (structure by analogy)"], "adds_to_formation_energy_eV": 0.2}}, "ground_state": {"method": "r²SCAN+rVV10", "program": "our DFT code", "energy_above_hull_meV_per_atom": 65, "magnetic_order": "none"}, "notes_on_the_results": {"notes": ["Aligned by the mean electrostatic potential, HSE06's valence-band top lies 0.17 eV below r²SCAN+rVV10's, and its conduction-band bottom 0.67 eV above r²SCAN+rVV10's, whose gap is 0.63 eV with the supercell's settings. These values leave out spin–orbit coupling, which narrows the ground state's gap by 0.10 eV. Unless it is said below, a deep level stays put while those edges move, so its depth changes by that edge's shift.", "At a charge of +1, it has 6 S at 2.45 to 2.61 Å, where Ce had 6 S at 2.69 to 2.76 Å. At a charge of −1, it has 6 S at 2.72 to 2.79 Å, where Ce had 6 S at 2.69 to 2.76 Å.", "These energies put the crystal 65 meV per atom above its competing phases of other formulas, so it is taken as level with them, which narrows the chemical potentials' range or fixes them.", "The following capture's numbers are only for information, and aren't settled, since the energy of one of its two charges isn't. At a charge of 0 the defect can capture an electron from the conduction-band bottom, which frees 1.09 eV. The atoms then move, by 1.6 amu^½ Å in mass-weighted distance, and give 0.42 eV to phonons, so the emission peaks at 0.67 eV. Of that relaxation, 0.16 eV is the correction for the cell's size, mostly for the ions' polarisation beyond it. The motion and its forces are only those within the cell. By the forces that set off that motion, the phonons' mean energy is 30 meV, and so the Huang–Rhys factor is 14. That makes the band 0.26 eV wide at half its height in the cold, and 0.37 eV at 300 K. The two states' parabolas cross 0.26 eV up, which is the classical barrier to capture without light. Any error in HSE06's gap passes into these energies. This capture is at the level (0/−1), 0.39 eV above the valence-band top and 1.09 eV below the conduction-band bottom. That isn't among the levels above, since the state at a charge of 0 misses being stable by 0.00 eV where it comes nearest. In that state the hole traps itself. 26% of its orbital is on one Sb, with 58% in all on six S nearby. The Sb's 6 bonds to S, of 2.72 to 2.79 Å, shorten by between 0.06 and 0.12 Å.", "Much of the conduction-band bottom lies on Ce, whose 4f levels r²SCAN+rVV10 misplaces, so the defect's levels are less sure than usual. Not every starting structure settled in the search for a distortion that traps a hole at a charge of −1, so a lower state at a charge of 0 may have been missed.", "At a charge of −1, but for the move of the conduction-band bottom to HSE06's, electrons are bound hardly more deeply than in the perfect crystal, if at all, and may lie on the host. So that charge isn't counted. Whether a charge more negative than +1 is stable isn't known, since that turns on an energy that this method can't give.", "These numbers aren't settled, and are only for information. With the Fermi level at the valence-band top, the formation energy came out at 0.29 eV at a charge of 0 and 0.67 eV at −1. Counted from the valence-band top, the runs put the level (+1/−1) at 0.39 eV. In mid-gap the formation energy came out at −0.06 eV.", "With the Fermi level less than 0.11 eV above the valence-band top its energy is below zero, so it would form until it had pushed the Fermi level back. No growth is in equilibrium with so unstable a crystal. Its own atoms' chemical potentials are on average 0.07 eV higher than those that are used, and one element's may be many times that, which would shift the formation energies, but not the levels.", "The remaining notes are on the crystal's structure and ground state.", "Its Ce comes out tetravalent, with no moment, which is doubtful in a compound without N, O, F or Cl: in our tests Ce was trivalent in all 30 such compounds that had a gap and a measured structure, though most of their formulas ask for that. So the real crystal, if it exists, may have moments on Ce, and then a narrower gap or none, whatever the method's usual error."], "on_the_method": {"known_error": "This sort of defect wasn't checked systematically, but donors' levels deeper than 0.1 eV were 0.4 eV from measured ones on average, and anion vacancies' 0.6 eV; formation energies were 0.5 eV off for Schottky and Frenkel pairs, nearly all in halides, and a like calculation of neutral oxygen vacancies was 0.8 eV off."}}, "run_times": {"this_property": ["Our DFT code, r²SCAN single point, 2 runs (11 atoms): 11 s (36 k-points) and 69 s (160 k-points) on 4 vCPUs (Intel Xeon).", "Our DFT code, r²SCAN single point with band energies (11 atoms, 100 k-points, bands at 150 k-points): 18 s on 16 vCPUs (Intel Xeon).", "Our DFT code, r²SCAN single point with band energies, 2 runs (11 atoms): 17 s (80 k-points, bands at 4 k-points) and 19 s (100 k-points, bands at 20 k-points) on 4 vCPUs (Intel Xeon).", "Our DFT code, HSE06 single point (11 atoms, 4×4×4 k-mesh): 2.4 min on 16 vCPUs (Intel Xeon).", "Our DFT code, r²SCAN DFPT Γ-point phonons, permittivity and Born charges with their ground state (11 atoms, 160 k-points, 640-point k-mesh for the field's response in a reduced basis, 1,920-point k-mesh for the sum of the electric susceptibility): 36 min on 16 vCPUs (Intel Xeon).", "pydefect, finite-size charge corrections, 18 runs: 2 to 4 s each on 4 vCPUs, summing to 54 s.", "Its runs, timed or not, include those on the perfect crystal, and any on an element, but not those behind its hull of competing phases."]}}